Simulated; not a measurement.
{"formula": "InI", "space_group": "Cmcm", "property": "effective masses", "method": {"name": "r²SCAN+rVV10 without spin–orbit coupling or phonons, as the bare bands' conductivity masses, averaged over each edge's carriers at 300 K", "program": "The DFT code and BoltzTraP2 26.3.1", "known_error": "In our tests against HSE06 with spin–orbit coupling, r²SCAN's mean masses were 8% off for the electrons of 12 semiconductors and 13% off for the holes of nine, which were mostly too light."}, "notes": ["A carrier's mass is the harmonic mean over directions.", "The distance to the next band is the least at one k-point, among the states within 0.1 eV of the edge.", "Spin–orbit coupling on its heavy atoms can change the masses markedly.", "Coordinates of k are in the reciprocal axes of the conventional cell.", "The remaining notes are on the crystal's structure and ground state.", "The gap of a halide in r²SCAN+rVV10 is typically 25 to 35% too narrow, by our tests."], "caution": "The crystal's structure or ground state is in some doubt; see the notes after the results.", "values": {"electron_mass_mₑ": 0.25, "electron_masses_by_direction_mₑ": {"along c": 0.16, "along a": 0.23, "along b": 0.55}, "electron_density_of_states_mass_mₑ": 0.43, "effective_density_of_conduction_states_at_300_K_per_cm3": 7e+18, "conduction_bottom_at": "near k = (0, 1, 0.32)", "distance_to_the_next_conduction_band_eV": 0.87, "hole_mass_mₑ": 0.25, "hole_masses_by_direction_mₑ": {"along c": 0.12, "along a": 0.42, "along b": 0.68}, "hole_density_of_states_mass_mₑ": 0.49, "effective_density_of_valence_states_at_300_K_per_cm3": 8.6e+18, "valence_top_at": "near k = (0.42, 1, 0)", "distance_to_the_next_valence_band_eV": 0.79}, "structure": {"cell": {"a": 4.83, "b": 12.651, "c": 4.713}, "sites": [["In", "4c", 0, 0.0995, 0.25], ["I", "4c", 0, 0.353, 0.25]], "relaxed_in": "r²SCAN+rVV10", "starting_structure": "a measured one from the Crystallography Open Database"}, "ground_state": {"method": "r²SCAN+rVV10", "program": "dft", "energy_above_hull_meV_per_atom": 0, "magnetic_order": "none"}, "notes_on_the_results": {"notes": ["The remaining notes are on the crystal's structure and ground state.", "Learned potentials relaxed some other structures of this formula and put them higher, and DFT didn't calculate them, so one may still be lower."]}, "run_times": {"this_property": ["r²SCAN+rVV10 single point with band energies, 5 runs (4 atoms, 75 k-points): from 6 s (bands at 67 k-points) to 16 s (bands at 250 k-points) on 4 vCPUs (AMD EPYC), summing to 44 s.", "r²SCAN+rVV10 single point with band energies, 2 runs (4 atoms, 75 k-points, bands at 320 k-points): 5 to 6 s each on 16 vCPUs (AMD EPYC).", "BoltzTraP2, band interpolation and Boltzmann transport (4 atoms, 2 bands, 602 irreducible k-points): 42 s on 4 vCPUs (AMD EPYC).", "Together these used 8.7 vCPU-minutes."]}}